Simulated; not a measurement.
{"material": "amorphous Sb₂₅As₂₃Ge₁₂Se₄₀", "family": "selector and phase-change alloys", "design": {"base": "Se", "second": "Ge", "second_percent": 12, "third": "Sb", "third_percent": 25, "fourth": "As", "fourth_percent": 23}, "nominal_atomic_percent": {"As": 23.0, "Ge": 12.0, "Sb": 25.0, "Se": 40.0}, "method": "One cell of this glass, which learned potentials quenched from the melt and DFT then relaxed. One cell's values scatter about the glass's. The melts were cooled under a load, which was chosen to bring six trial glasses near their measured densities. So fast a quench leaves more disorder than a real glass has, and the composition may really crystallise or unmix. VASP then calculated the cells in r²SCAN+rVV10 at one k-point, without spin. A cell counts as relaxed if no force is over 0.15 eV/Å. A learned potential proposes how the ions follow a strain or a field, and directions in which it slides are pinned. That can leave one cell's modulus a fifth too high. The moduli are Voigt's averages, an upper bound. Neighbours are counted within 0.4 Å of the sum of their covalent radii but not across four-membered rings, and their means are over the atoms. The mean bond length averages each kind of bond's median. The formation energy is from the elements' crystals and molecules, whose runs had their own cutoff and k-meshes, with no correction. The electrons' responses are plain r²SCAN's. The spectrum is of independent electrons on a finer mesh, with the empty bands raised by HSE06's shift. Tauc's line is fitted where α is 100,000 to 400,000 per cm. The index is at 1550 nm, from that spectrum alone. The index leaves out the defects' absorption, below the Tauc gap or under 0.25 eV in r²SCAN. A nearly gapless cell's index can be a fifth from the others'.", "check_against_measurements": {"summary": "Against measurements on chalcogenide films and glasses, this method's mean error, and its root-mean-square error in a change, were: density 3% low and 4% (32 cases, and 1 with no value); Young's modulus 14% low and 20% (32 cases); index 7% high and 11% (18 cases); dielectric constant κ 4% high and 24% (8 cases, and 2 with no value); Tauc gap 22% low and 29% (27 cases). Over amorphous materials of all sorts, they were 1% high and 2% for 50 bond lengths, and 1% high and 13% for 53 coordination numbers. Between like materials the Tauc gap did no better than predicting no change. There were too few cases to judge dielectric constant κ. No formation energy or thermal conductivity was compared.", "properties": {"density": {"bar": "met", "least_change_taken_as_resolved": "10%"}, "Young's modulus": {"bar": "missed, with an error in a change of 20%, against a bar of 13% and 44% for predicting no change", "least_change_taken_as_resolved": "22%"}, "refractive index": {"bar": "missed, with an error in a change of 11%, against a bar of 3.5% and 22% for predicting no change", "least_change_taken_as_resolved": "13%"}, "mean bond length": {"bar": "missed, with an error in a change of 2.7% among films, against a bar of 2% and 22% for predicting no change", "least_change_taken_as_resolved": "4%"}, "mean coordination number": {"bar": "missed, with an error in a change of 13% (15% among films), against a bar of 10% and 69% for predicting no change", "least_change_taken_as_resolved": "17%"}}, "failed": {"Tauc gap, between like materials": "an error in a change of 29%, against a bar of 9% and 24% for predicting no change"}}, "atoms_in_the_cell": {"As": 23, "Ge": 12, "Sb": 25, "Se": 40}, "density_g_per_cm3": 4.969, "youngs_modulus_gpa": 18.702, "mean_coordination": 2.74, "mean_bond_length_angstrom": 2.559, "formation_energy_ev_per_atom": -0.073, "refractive_index": 3.396, "tauc_gap_ev": 1.121, "bulk_modulus_gpa": 16.802, "shear_modulus_gpa": 7.114, "hse06_gap_between_levels_at_gamma_ev": 1.139, "failures": ["It gave no response to a field. The electrons didn't reach self-consistency."], "structure_from_the_learned_potential": {"cubic_cell_side_angstrom": 14.128, "positions_angstrom": {"As": [[7.689, 14.07, 6.41], [0.78, 1.062, 0.196], [13.336, 12.113, 0.929], [11.519, 6.018, 11.303], [1.637, 2.005, 7.026], [9.682, 12.93, 2.011], [9.719, 11.414, 9.77], [0.47, 0.24, 8.321], [9.302, 0.025, 8.298], [2.658, 13.557, 0.214], [11.646, 13.943, 0.873], [13.252, 11.267, 10.045], [2.974, 0.394, 5.738], [9.883, 6.604, 0.606], [12.879, 8.853, 10.395], [10.933, 12.789, 4.183], [6.311, 7.046, 2.15], [8.537, 9.747, 1.55], [7.197, 4.814, 2.714], [9.648, 5.066, 2.544], [1.191, 11.122, 8.667], [2.234, 13.203, 9.591], [7.743, 7.766, 0.269]], "Ge": [[3.872, 13.44, 7.78], [13.599, 8.021, 3.516], [10.793, 13.103, 12.889], [12.306, 9.95, 0.37], [13.315, 4.936, 12.501], [13.949, 4.859, 5.665], [6.606, 5.135, 5.102], [6.409, 10.963, 1.474], [13.653, 8.767, 12.727], [5.416, 8.17, 10.63], [9.378, 0.48, 4.759], [7.774, 11.624, 6.268]], "Sb": [[9.273, 5.162, 12.559], [2.925, 6.684, 6.756], [11.456, 5.254, 8.678], [2.371, 2.977, 13.334], [4.436, 1.635, 1.933], [2.303, 6.918, 10.341], [0.72, 12.408, 12.796], [1.751, 10.267, 4.206], [9.605, 2.661, 8.005], [4.933, 2.178, 9.91], [10.198, 8.922, 10.669], [5.671, 10.474, 5.085], [10.253, 2.785, 13.834], [10.071, 6.971, 4.404], [6.243, 2.102, 13.632], [5.327, 1.276, 4.696], [11.596, 11.115, 7.901], [1.33, 2.016, 2.635], [4.234, 4.44, 2.076], [7.789, 8.133, 7.542], [7.751, 8.578, 3.771], [10.148, 1.665, 11.159], [0.22, 12.603, 3.409], [13.206, 2.269, 5.9], [4.655, 11.143, 12.786]], "Se": [[8.67, 13.964, 12.292], [6.383, 12.666, 13.965], [5.536, 3.381, 6.252], [6.641, 9.911, 11.632], [2.63, 12.643, 2.432], [1.59, 9.964, 12.717], [10.013, 2.681, 5.399], [1.555, 4.432, 1.5], [4.51, 9.676, 0.822], [0.363, 12.453, 6.794], [12.155, 2.716, 8.84], [5.828, 14.035, 9.018], [10.422, 10.691, 13.187], [4.261, 0.978, 12.169], [13.687, 6.226, 7.645], [14.031, 8.984, 5.627], [8.608, 5.682, 6.319], [10.344, 8.115, 8.105], [6.183, 12.375, 3.383], [5.189, 7.056, 5.488], [4.154, 11.222, 7.11], [11.439, 13.68, 7.365], [12.982, 5.727, 3.597], [5.365, 4.527, 13.818], [11.65, 9.142, 2.581], [1.366, 8.583, 2.243], [9.791, 10.896, 5.14], [4.09, 7.024, 12.216], [12.148, 14.105, 11.215], [2.14, 4.883, 5.079], [7.068, 3.072, 10.938], [3.369, 5.137, 8.76], [3.654, 8.908, 9.211], [6.997, 6.726, 9.592], [0.384, 6.734, 13.586], [12.922, 2.127, 3.28], [12.62, 3.67, 0.244], [8.657, 0.931, 2.532], [7.684, 10.851, 8.587], [0.844, 3.741, 11.27]]}}, "structure_relaxed_by_dft": {"cubic_cell_side_angstrom": 14.326, "positions_angstrom": {"As": [[7.885, 0.113, 6.556], [0.858, 1.315, 0.129], [13.169, 12.028, 0.929], [11.592, 6.206, 11.442], [1.775, 1.941, 7.199], [9.693, 13.204, 1.991], [9.843, 11.628, 9.733], [0.524, 0.175, 8.454], [9.629, 0.033, 8.367], [2.513, 13.784, 0.242], [11.744, 14.063, 0.817], [13.377, 11.466, 10.11], [2.995, 0.309, 5.818], [10.125, 6.761, 0.709], [13.026, 9.037, 10.449], [10.966, 13.077, 4.159], [6.569, 7.224, 2.384], [8.69, 9.946, 1.809], [7.394, 4.961, 2.82], [9.877, 5.192, 2.628], [1.114, 11.234, 8.712], [2.291, 13.236, 9.667], [7.957, 7.95, 0.478]], "Ge": [[3.919, 13.478, 7.826], [13.931, 7.861, 3.807], [10.876, 13.39, 12.927], [11.86, 9.863, 0.331], [13.439, 5.19, 12.66], [14.239, 4.797, 5.927], [6.63, 5.128, 5.218], [6.524, 11.142, 1.563], [13.586, 9.103, 12.883], [5.399, 8.295, 10.894], [9.491, 0.633, 4.783], [7.877, 11.987, 6.375]], "Sb": [[9.414, 5.345, 12.818], [3.047, 6.7, 6.961], [11.602, 5.351, 8.81], [2.415, 3.199, 13.298], [4.696, 1.621, 1.916], [2.305, 7.004, 10.502], [0.502, 12.629, 13.198], [1.936, 10.218, 3.889], [9.92, 2.676, 8.077], [4.953, 1.958, 10.152], [10.335, 9.138, 10.641], [5.849, 10.741, 5.161], [10.468, 2.976, 14.071], [10.457, 7.033, 4.56], [6.528, 2.121, 13.703], [5.386, 1.216, 4.756], [11.785, 11.243, 7.928], [1.617, 2.069, 2.577], [4.47, 4.476, 1.926], [7.684, 7.91, 7.735], [8.083, 8.666, 4.078], [10.306, 1.916, 11.362], [14.279, 12.353, 3.399], [13.571, 2.165, 6.04], [4.729, 11.404, 13.038]], "Se": [[8.788, 0.017, 12.303], [6.604, 12.791, 14.183], [5.315, 3.383, 6.169], [6.622, 10.076, 11.835], [2.201, 13.507, 2.669], [1.411, 10.245, 12.859], [10.339, 2.783, 5.443], [1.886, 4.665, 1.115], [4.564, 9.951, 0.899], [0.364, 12.639, 6.844], [12.426, 2.811, 8.916], [5.869, 14.061, 9.1], [10.427, 11.052, 13.007], [4.596, 0.766, 12.465], [13.857, 6.307, 7.798], [0.567, 8.914, 5.722], [8.447, 5.573, 6.666], [10.271, 8.151, 8.119], [6.105, 12.621, 3.391], [5.206, 7.056, 5.472], [4.082, 11.275, 6.976], [11.676, 13.794, 7.283], [13.285, 5.569, 3.85], [5.587, 4.554, 13.901], [11.866, 8.879, 3.269], [1.254, 8.384, 2.184], [9.826, 11.208, 5.177], [3.985, 7.225, 12.481], [12.242, 0.138, 11.285], [2.211, 4.887, 5.303], [7.096, 3.053, 11.02], [3.501, 5.182, 9.004], [3.718, 8.973, 9.354], [7.087, 6.839, 10.05], [0.319, 7.024, 13.586], [13.457, 1.781, 3.435], [12.826, 3.873, 0.227], [8.725, 1.044, 2.56], [7.795, 11.034, 8.576], [0.756, 3.999, 11.385]]}}, "run_times": ["melt and quench on a learned NEP in LAMMPS, and an anneal on PET-MAD-S 1.6, 6 runs (100 atoms): 950 to 1,051 s each on 4 vCPUs (AMD EPYC).", "r²SCAN+rVV10 relaxation in VASP, 6 runs (100 atoms): 681 to 2,418 s each on 16 vCPUs (AMD EPYC, Intel Xeon).", "r²SCAN response to a field in VASP, 3 runs (100 atoms): 1,236 to 1,782 s each on 16 vCPUs (AMD EPYC, Intel Xeon).", "r²SCAN+rVV10 force constants in VASP, 3 runs (100 atoms): 390 to 552 s each on 16 vCPUs (AMD EPYC).", "r²SCAN+rVV10 elastic constants in VASP, 6 runs (100 atoms): 653 to 1,448 s each on 16 vCPUs (AMD EPYC, Intel Xeon).", "HSE06 levels in VASP, 4 runs (100 atoms): 149 to 213 s each on 16 vCPUs (AMD EPYC, Intel Xeon).", "r²SCAN optical spectrum in VASP, 4 runs (100 atoms): 366 to 617 s each on 16 vCPUs (AMD EPYC, Intel Xeon).", "r²SCAN response to a field in VASP, with no result: 4,036 s on 16 vCPUs (AMD EPYC)."]}